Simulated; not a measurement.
{"formula": "ZrCoPdZn", "space_group": "F-43m", "property": "relaxed structure and formation energy", "method": {"name": "r²SCAN", "program": "dft", "known_error": "On magnetic metals in our tests, it missed measured formation enthalpies by 0.08 eV per atom and volumes by 2% on average. Its competing phases and elements may have used any of our builds. Put on one zero, their energies agreed within 0.13 meV per atom in nine of ten, but about one magnetic run in fifty ended in another state."}, "notes": ["A learned potential took the relaxation's first steps, and DFT finished it. No distortion of lower symmetry was looked for, except any that an order of spins or orbitals brings, so the crystal may be unstable against one.", "The hull is built from a list of measured and predicted phases of these elements, in the same method. Most of those were relaxed by a learned potential and then loosely by DFT, which in a few left the potential's cell as it was.", "In our tests the cohesive energies of 22 transition metals missed by 0.4 eV per atom on average, and a compound carries its elements' errors in proportion.", "The states at the Fermi level are averaged over about 0.1 eV.", "Our list of phases has no other structure of this formula, so none was compared.", "r²SCAN puts the magnetic metals Cr, Fe and Co too low in energy beside many of their compounds, so one that has been made can seem unstable, most of all where that element is among its competing phases. In our tests, the formation energies of CoSb, Co₂P, Zr₂Co, HfCo₂, FeGe, FeSi and Cr₃Si lay about 0.1 to 0.2 eV per atom above measured ones, but those of Pt's alloys with Cr or Fe (CrPt₃, FePt, FePt₃ and Fe₃Pt) lay about as far below.", "r²SCAN can give a metal moments that are too large, or that the real one lacks, and can choose the wrong order."], "values": {"formation_energy_eV_per_atom": -0.442, "energy_above_hull_meV_per_atom": 38, "cohesive_energy_eV_per_atom": 4.44, "band_gap_eV": 0.0, "states_at_fermi_level_per_eV_per_atom": 0.37, "unenhanced_sommerfeld_coefficient_mJ_per_K2_per_mol_of_atoms": 0.88, "density_g_per_cm3": 8.75, "volume_Å3_per_atom": 15.28, "magnetic_order": "antiferromagnetic", "kind_of_order_is_decided_in_this_method": true, "net_moment_μB_per_formula_unit": 0.0, "dimensions_of_bonding": 3, "is_polar": false, "nearest_neighbours_Å": {"Co–Zn": 2.71, "Zr–Co": 2.71, "Zr–Pd": 2.71}, "neighbours": {"Zr": "4 Co at 2.71 Å, 4 Pd at 2.71 Å and 6 Zn at 3.13 Å", "Co": "4 Zn at 2.71 Å, 4 Zr at 2.71 Å and 6 Pd at 3.13 Å", "Pd": "4 Zr at 2.71 Å, 4 Zn at 2.71 Å and 6 Co at 3.13 Å", "Zn": "4 Co at 2.71 Å, 4 Pd at 2.71 Å and 6 Zr at 3.13 Å"}, "lowest_mixture_of_other_formulas": [{"formula": "ZrPd2Zn", "space_group": "Pmmn", "share_of_atoms": 0.493, "formation_energy_eV_per_atom": -0.7, "structure_is_from": "OQMD"}, {"formula": "Zr6Co23", "space_group": "Fm-3m", "share_of_atoms": 0.315, "formation_energy_eV_per_atom": -0.195, "structure_is_from": "the Materials Project"}, {"formula": "ZrZn2", "space_group": "Fd-3m", "share_of_atoms": 0.185, "formation_energy_eV_per_atom": -0.374, "structure_is_from": "the Materials Project"}, {"formula": "PdZn", "space_group": "P4/mmm", "share_of_atoms": 0.007, "formation_energy_eV_per_atom": -0.596, "structure_is_from": "the Materials Project"}], "energy_above_that_mixture_meV_per_atom": 38}, "structure": {"cell": {"a": 6.252}, "sites": [["Zr", "4a", 0, 0, 0], ["Co", "4c", 0.25, 0.25, 0.25], ["Pd", "4d", 0.75, 0.75, 0.75], ["Zn", "4b", 0.5, 0.5, 0.5]], "relaxed_in": "r²SCAN", "before_relaxation": {"source": "a calculated one from the Open Quantum Materials Database", "space_group": "F-43m", "cell": {"a": 6.266}, "sites": [["Zr", "4a", 0, 0, 0], ["Co", "4c", 0.25, 0.25, 0.25], ["Pd", "4d", 0.75, 0.75, 0.75], ["Zn", "4b", 0.5, 0.5, 0.5]]}}, "notes_on_the_results": {"notes": ["The formation energy is relative to ω-Zr (lower in r²SCAN than its usual form), ferromagnetic fcc Co (lower in r²SCAN than its usual form), fcc Pd (ferromagnetic in r²SCAN, unlike the real metal; the moments lower that metal by about 10 meV per Pd atom) and hcp Zn."]}, "run_times": {"relaxation_and_ground_state": ["The learned potential PET-OMat, first guess at the structure, which DFT may not use (4 atoms): 7 s on 4 vCPUs (AMD EPYC).", "r²SCAN single point, 7 runs: from 6 s (4 atoms, 9×9×9 k-mesh, light settings) to 47 s (8 atoms, 720 k-points, spin-polarised) on 4 vCPUs (Intel Xeon), summing to 2.2 min.", "r²SCAN single point (16 atoms, 256 k-points, spin-polarised, light settings): 13 s on 16 vCPUs (AMD EPYC).", "r²SCAN relaxation (4 atoms, 9×9×9 k-mesh, spin-polarised, 4 steps): 12 s on 4 vCPUs (Intel Xeon).", "r²SCAN relaxation (4 atoms, 15×15×15 k-mesh, spin-polarised, 4 steps): 11 s on 16 vCPUs (AMD EPYC).", "r²SCAN single point with band energies (8 atoms, 720 k-points, bands at 186 k-points, spin-polarised): 19 s on 16 vCPUs (AMD EPYC).", "Together these used 22 vCPU-minutes."]}}